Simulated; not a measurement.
{"formula": "NiHfCl6", "space_group": "P-31c", "property": "electric field gradients and quadrupole couplings", "method": {"name": "r²SCAN+U+rVV10 (U = 2.4 eV on Ni)", "program": "our DFT code", "known_error": "In our tests on 74 crystals, none a known magnet or with a U, 83 quadrupole couplings lay typically 10% from the measured ones, but small ones can be far off, and in four salts with nearly degenerate d orbitals Fe's Mössbauer splittings were mostly 1.6 to 3 times too large."}, "notes": ["The gradients are for atoms at rest. Vzz is the tensor's principal value of largest size. A coupling is the size of eQVzz/h, for the isotope's tabulated quadrupole moment Q (Stone, IAEA, INDC(NDS)-0833, 2021).", "Spin–orbit coupling is left out, which can move the gradients at and beside Hf. In our tests it moved some heavy elements' by next to nothing, and Bi's in Bi₂Se₃ by over half.", "The gradient at Ni is less sure than the known error says. In our repeats of gradients over 0.3 × 10²¹ V/m² that passed our other checks, our DFT code's and VASP's sizes differed by over a quarter at 17 of 48 sites of Ni and 12 of 44 of Ir, against 4% of all others.", "The gradients are those of the magnetic state, whose order, uneven filling of the orbitals or slight distortion can give a site a gradient or an asymmetry that the structure's symmetry forbids. Where it makes a site's atoms differ, the largest is given. An NQR line leaves out the hyperfine field of that order, which would split it.", "The remaining notes are on the crystal's structure and ground state.", "In our tests on five chlorides and bromides, the gap in r²SCAN with a U was up to 1.5 eV too narrow.", "r²SCAN+U+rVV10 can choose the wrong magnetic order, or give one to a crystal that really has none."], "structure": {"cell": {"a": 6.155, "c": 11.708}, "sites": [["Ni", "2a", 0, 0, 0.25], ["Hf", "2c", "1/3", "2/3", 0.25], ["Cl", "12i", 0.0165, 0.3287, 0.131]], "relaxed_in": "r²SCAN+U+rVV10 (U = 2.4 eV on Ni)", "starting_structure": "a calculated one, made by putting other elements into a structure from the Materials Project or the Crystallography Open Database and relaxing it with the learned potential PET-OMat"}, "values": {"sites": {"Ni": {"Vzz_1e21_V_per_m2": -0.23, "asymmetry": 0.0, "isotope": "61Ni", "quadrupole_coupling_size_MHz": 0.917, "highest_NQR_line_MHz": 0.459}, "Hf": {"Vzz_1e21_V_per_m2": 2.21, "asymmetry": 0.0, "isotope": "177Hf", "quadrupole_coupling_size_MHz": 180, "highest_NQR_line_MHz": 38.5}, "Cl": {"Vzz_1e21_V_per_m2": -7.52, "asymmetry": 0.45, "Vzz_axis": "at 89° to its shortest bond (to Ni)", "isotope": "35Cl", "quadrupole_coupling_size_MHz": 14.8, "highest_NQR_line_MHz": 7.67}}}, "ground_state": {"method": "r²SCAN+U+rVV10", "program": "our DFT code", "energy_above_hull_meV_per_atom": 0, "magnetic_order": "antiferromagnetic"}, "notes_on_the_results": {"notes": ["By Löwdin's projections, Cl's p orbital along the axis of Vzz holds 1.88 electrons, and the two across it 1.77 each on average. These counts move charge from anions to cations, so they compare only between sites with like neighbours, and to about 0.03 electron. In our tests an imbalance of under 0.2 electron followed the gradient poorly."]}, "run_times": {"this_property": ["Our DFT code, r²SCAN+U+rVV10 single point with electric field gradients (16 atoms, 144 k-points, spin-polarised): 43 s on 16 vCPUs (Intel Xeon).", "Our DFT code, r²SCAN+U+rVV10 single point (16 atoms, 144 k-points, spin-polarised): 42 s on 16 vCPUs (Intel Xeon).", "Together these used 23 vCPU-minutes."]}}